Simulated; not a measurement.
{"formula": "Tm5Ru2", "space_group": "C2/c", "property": "Mössbauer parameters", "of": {"nucleus": "99Ru"}, "method": {"name": "r²SCAN", "program": "our DFT code", "known_error": "In our tests its isomer shifts missed 11 measured ones by 0.06 mm/s on average, of a range of 1.9."}, "notes": ["The parameters are for atoms at rest. Velocities are for the γ ray of 89.4 keV. The coupling is eQVzz, for the excited level's tabulated quadrupole moment Q of +231 mb (Stone, IAEA, INDC(NDS)-0833, 2021).", "The isomer shift is against Ru metal, from the density at the nucleus by a straight line that is fitted to the measured shifts of 11 sites. Four of those are complex ions, which we calculated in salts of our own choice. We haven't compared this nucleus's calculated couplings with measured ones. Any hyperfine field from the 4f moments of Tm is left out.", "The remaining notes are on the crystal's structure and ground state.", "Tm is calculated as trivalent, with its 4f electrons held in the core, so their moment and levels are left out. Its PAW file is pslibrary's, regenerated with an added f projector that was set by agreement with VASP."], "structure": {"cell": {"a": 15.381, "b": 6.212, "c": 7.165, "beta": 97.32}, "sites": [["Tm", "4e", 0, 0.0795, 0.25], ["Tm", "8f", 0.093, 0.3866, 0.9132], ["Tm", "8f", 0.2167, 0.0753, 0.3162], ["Ru", "8f", 0.1107, 0.2154, 0.5764]], "relaxed_in": "r²SCAN", "starting_structure": "a calculated one from the Materials Project"}, "values": {"sites": {"Ru": {"isomer_shift_mm_per_s": 0.3, "quadrupole_coupling_mm_per_s": 0.37, "Vzz_1e21_V_per_m2": 4.81, "asymmetry": 0.54, "Vzz_axis": "at 15° to its shortest bond (to Tm)"}}}, "ground_state": {"method": "r²SCAN", "program": "our DFT code", "energy_above_hull_meV_per_atom": 0, "magnetic_order_without_4f_moments": "none"}, "notes_on_the_results": {"notes": ["By Löwdin's projections, Ru's d orbitals hold 7.65 electrons, and dxy + dx²−y² − (dxz + dyz)/2 − dz² is −0.01, with z along the axis of Vzz. These counts move charge from anions to cations, so they compare only between sites with like neighbours, and to about 0.03 electron. A positive imbalance makes Vzz more positive, but uneven p orbitals, which aren't counted, often outweigh it."]}, "run_times": {"this_property": ["Our DFT code, r²SCAN single point with electric field gradients, 2 runs (14 atoms): 20 s (288 k-points) and 31 s (576 k-points) on 16 vCPUs (AMD EPYC).", "Our DFT code, r²SCAN single point (14 atoms, 288 k-points): 29 s on 16 vCPUs (AMD EPYC).", "Together these used 21 vCPU-minutes."]}}